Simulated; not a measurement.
{"formula": "HoCo3B2", "space_group": "P6/mmm", "property": "shifts of the vibrations at Γ with pressure", "method": {"name": "harmonic modes at Γ, from force constants by displacements in r²SCAN, in cells with 2% less and more volume, with the shape and atoms relaxed, in the same magnetic order", "program": "Our DFT code, with our own scripts for the modes and their slopes", "known_error": "In our only test on a metal, Sb, the slope was nearly twice the measured one, while in 14 insulators without moments, half of 62 measured slopes, all under 10 cm⁻¹ per GPa, were met within 0.4."}, "notes": ["A Grüneisen parameter is −d ln ν/d ln V, and a slope is that times the frequency over the bulk modulus, both at zero pressure and 0 K.", "In our tests, two codes' Grüneisen parameters differed by up to 0.15 for lines above 170 cm⁻¹, and mostly by up to 0.4 for those from 90 to 150, and none under 90 was compared. For a line near 90 cm⁻¹ that pressure softens fast, they were −5.9 and −4.4.", "In our tests on 20 non-magnetic metals in r²SCAN, 1.5 times the k-points along each axis changed the highest line's Grüneisen parameter by 3% or less in 18, and by 10 and 14% in the other two.", "The magnetic order lowers the symmetry, and so splits some lines. Their means are given.", "The k-points can move a metal's low modes far: in our tests a denser mesh raised one by half in one metal, and made a large imaginary one real in another.", "Our tests of these vibrations against measurement had no crystal with a partly filled 4f shell in the core.", "The remaining notes are on the crystal's structure and ground state.", "Ho is calculated as trivalent, with its 4f electrons held in the core, so their moment and levels are left out. Its PAW file is pslibrary's, regenerated with an added f projector that was set by agreement with VASP.", "r²SCAN puts the magnetic metals Cr, Fe and Co too low in energy beside many of their compounds, so one that has been made can seem unstable, most of all where that element is among its competing phases.", "r²SCAN can give a metal moments that are too large, or that the real one lacks, and can choose the wrong order."], "caution": "Some of these results are doubtful; see the notes after them.", "structure": {"cell": {"a": 5.008, "c": 2.935}, "sites": [["Ho", "1a", 0, 0, 0], ["Co", "3g", 0.5, 0, 0.5], ["B", "2c", "1/3", "2/3", 0]], "relaxed_in": "r²SCAN", "starting_structure": "a measured one from the Crystallography Open Database"}, "values": {"highest_mode_slope_cm-1_per_GPa": 5.6, "highest_mode_gruneisen_parameter": 1.93, "least_gruneisen_parameter_of_modes_from_50_cm-1": 0.58, "modes": [{"frequency_cm-1": 140, "symmetry": "A2u", "allowed_in": "infrared", "gruneisen_parameter": 1.1, "slope_cm-1_per_GPa": 0.7, "kinetic_energy_and_motion": "Ho 55%, Co 40%"}, {"frequency_cm-1": 146, "symmetry": "E1u", "allowed_in": "infrared", "gruneisen_parameter": 2.1, "slope_cm-1_per_GPa": 1.4, "kinetic_energy_and_motion": "Ho 54%, Co 42%"}, {"frequency_cm-1": 189, "symmetry": "B1u", "allowed_in": "neither Raman nor infrared", "gruneisen_parameter": 0.58, "slope_cm-1_per_GPa": 0.5, "kinetic_energy_and_motion": "Co 100%"}, {"frequency_cm-1": 218, "symmetry": "E2u", "allowed_in": "neither Raman nor infrared", "gruneisen_parameter": 2.06, "slope_cm-1_per_GPa": 2.1, "kinetic_energy_and_motion": "Co 100%"}, {"frequency_cm-1": 281, "symmetry": "E1u", "allowed_in": "infrared", "gruneisen_parameter": 1.01, "slope_cm-1_per_GPa": 1.3, "kinetic_energy_and_motion": "Co 86%"}, {"frequency_cm-1": 385, "symmetry": "B2u", "allowed_in": "neither Raman nor infrared", "gruneisen_parameter": 1.73, "slope_cm-1_per_GPa": 3.1, "kinetic_energy_and_motion": "Co 100%"}, {"frequency_cm-1": 426, "symmetry": "E1u", "allowed_in": "infrared", "gruneisen_parameter": 2.1, "slope_cm-1_per_GPa": 4.2, "kinetic_energy_and_motion": "B 77%, Co 23%; stretches Co–B"}, {"frequency_cm-1": 553, "symmetry": "A2u", "allowed_in": "infrared", "gruneisen_parameter": 2.36, "slope_cm-1_per_GPa": 6.2, "kinetic_energy_and_motion": "B 88%; stretches Co–B"}, {"frequency_cm-1": 563, "symmetry": "E2g", "allowed_in": "Raman", "gruneisen_parameter": 1.43, "slope_cm-1_per_GPa": 3.8, "kinetic_energy_and_motion": "B 100%; stretches Co–B"}, {"frequency_cm-1": 612, "symmetry": "B1g", "allowed_in": "neither Raman nor infrared", "gruneisen_parameter": 1.93, "slope_cm-1_per_GPa": 5.6, "kinetic_energy_and_motion": "B 100%; stretches Co–B"}], "bulk_modulus_GPa": 212, "percent_change_of_axes_for_1_percent_of_volume": {"a": 0.32, "c": 0.36}}, "ground_state": {"method": "r²SCAN", "program": "our DFT code", "energy_above_hull_meV_per_atom": 15, "magnetic_order_without_4f_moments": "antiferromagnetic"}, "notes_on_the_results": {"notes": ["If it's really a metal, free electrons largely hide the infrared lines.", "A separate calculation of its harmonic spectrum, by frozen waves, found no imaginary mode at its own wavevectors."]}, "run_times": {"this_property": ["Our DFT code, r²SCAN relaxation in a fixed cell, 6 runs (12 atoms, 672 k-points, spin-polarised): from 27 s (3 steps) to 46 s (4 steps) on 16 vCPUs (AMD EPYC), summing to 3.4 min.", "Our DFT code, r²SCAN finite-difference Γ-point phonons with their ground state, 3 runs (12 atoms, 672 k-points, spin-polarised): 27 to 34 min each on 16 vCPUs (Intel Xeon), summing to 91 min.", "Together these used 25 vCPU-hours."]}}